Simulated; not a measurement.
{"formula": "TlWF6", "space_group": "P-1", "property": "relaxed structure and formation energy", "method": {"name": "r²SCAN+U (U = 3 eV on W)", "program": "dft", "known_error": "On oxides and halides with a U in our tests, it missed measured formation enthalpies by 0.03 eV per atom and volumes by 1% on average. Its competing phases and elements may have used any of our builds. Put on one zero, their energies agreed within 0.13 meV per atom in nine of ten, but about one magnetic run in fifty ended in another state."}, "notes": ["A learned potential took the relaxation's first steps, and DFT finished it. No distortion of lower symmetry was looked for, except any that an order of spins or orbitals brings, so the crystal may be unstable against one.", "The values with spin–orbit coupling rest on a further run, with no atom moved and the spins started along c. All the others leave it out.", "The hull is built from a list of measured and predicted phases of these elements, in the same method. Most of those were relaxed by a learned potential and then loosely by DFT, which in a few left the potential's cell as it was.", "The energies of the metals with a U, and of O₂, F₂ and Cl₂, each have a shift that is fitted to measured formation enthalpies.", "In our tests on fluorides of Cr and Co, the method favoured the metal's higher valence by about 0.2 eV per metal atom, which bears on the energy above the hull.", "A label such as F1 counts that element's sites, in the structure's order.", "The formation energy is relative to hcp Tl, W's fitted energy and F₂'s fitted energy.", "The formation energy isn't corrected for spin–orbit coupling.", "The gap in r²SCAN+U may be too narrow, but a U on Mo or W can also open a gap in a crystal that is really a metal.", "The magnetic orders were compared without spin–orbit coupling, which is strong on W, and can change which is lowest.", "r²SCAN+U can choose the wrong magnetic order, or give one to a crystal that really has none.", "A U can give moments to a compound with one d electron that really has none, as it does the metal SrVO₃, and VO₂, whose ions really pair.", "With a U, an order of the d orbitals can distort a crystal far more than it really does."], "caution": "Some of these results are doubtful; see the notes after them.", "values": {"formation_energy_eV_per_atom": -2.645, "energy_above_hull_meV_per_atom": 0, "band_gap_eV": 2.0, "gap_is_direct": false, "least_direct_gap_eV": 2.04, "density_g_per_cm3": 6.47, "volume_Å3_per_atom": 16.11, "magnetic_order": "ferromagnetic", "kind_of_order_is_decided_in_this_method": false, "net_moment_μB_per_formula_unit": 1.0, "band_gap_with_spin_orbit_eV": 1.94, "dimensions_of_bonding": 3, "is_polar": false, "nearest_neighbours_Å": {"W–F": 1.89, "Tl–F": 2.95}, "neighbours": {"Tl": "12 F at 2.95 to 3.22 Å [distorted TlF₁₂ cuboctahedron]", "W": "6 F (2 at 1.89, 2 at 1.90 and 2 at 1.92 Å) [WF₆ octahedron, angles 86 to 94°]", "F1": "1 W at 1.90 Å and 2 Tl at 2.96 and 3.20 Å", "F2": "1 W at 1.89 Å and 2 Tl at 2.95 and 3.22 Å", "F3": "1 W at 1.92 Å and 2 Tl at 2.95 and 3.01 Å"}, "shortest_distances_of_other_pairs_Å": {"Tl–W": 3.88}, "lowest_mixture_of_other_formulas": [{"formula": "Tl2WF7", "space_group": "C2/c", "share_of_atoms": 0.625, "formation_energy_eV_per_atom": -2.507, "structure_is_by_analogy": true}, {"formula": "WF6", "space_group": "Pnma", "share_of_atoms": 0.292, "formation_energy_eV_per_atom": -2.807, "structure_is_from": "the Materials Project"}, {"formula": "WF3", "space_group": "R-3c", "share_of_atoms": 0.083, "formation_energy_eV_per_atom": -2.493, "structure_is_from": "our own calculations"}], "energy_above_that_mixture_meV_per_atom": -51}, "structure": {"cell": {"a": 4.935, "b": 5.145, "c": 5.18, "alpha": 96.47, "beta": 96.01, "gamma": 96.83}, "sites": [["Tl", "1a", 0, 0, 0], ["W", "1h", 0.5, 0.5, 0.5], ["F", "2i", 0.185, 0.583, 0.2986], ["F", "2i", 0.3062, 0.1861, 0.5828], ["F", "2i", 0.4356, 0.7079, 0.8134]], "relaxed_in": "r²SCAN+U (U = 3 eV on W)", "before_relaxation": {"source": "a calculated one, made by putting other elements into a structure from the Materials Project or the Crystallography Open Database and relaxing it with the learned potential PET-OMat", "space_group": "R-3", "cell": {"a": 7.927, "c": 7.976}, "sites": [["Tl", "3a", 0, 0, 0], ["W", "3b", 0, 0, 0.5], ["F", "18f", 0.066, 0.2219, 0.6445]]}}, "notes_on_the_results": {"notes": ["Another state ties with parallel spins, which are shown by convention.", "The lowest orders that were compared lie within 1 meV per magnetic atom of each other, so in this method the crystal would order only below about 10 K, if at all, unless other pairs of spins couple more strongly.", "The crystal's relaxation began in space group R-3 with 8 atoms in the primitive cell, and didn't keep that symmetry.", "Through its 12 F, Tl shares faces with 2 W, edges with 6 Tl, and corners with 6 W. Through its 6 F, W shares faces with 2 Tl, and corners with 6 Tl.", "Another structure of this formula, one from our own calculations in space group R-3, lies 2 meV per atom above the crystal, which counts as a tie, and has nearly the same volume.", "The magnetic order is undecided, since the lowest states are too close to rank with confidence.", "The gap depends on the order: in r²SCAN+U and on the same k-points, another state, with opposed spins and no net moment, has a gap that is 0.07 eV wider.", "Occupations of the d shells' natural orbitals, out of 1 for each spin, with U = 3 eV on W: W, majority 0.97, 0.32 × 2, 0.25, 0.24 and minority 0.31 × 2, 0.23 × 2, 0.19.", "The electrons with a U may settle in several states, and this is the lowest that a search found in this cell. The orbitals with a U have less symmetry than the starting structure, and the atoms were free to follow.", "The band gap is indirect, from the zone-boundary point k = (0.5, 0, −0.5) to the zone-boundary point k = (0.5, 0, 0). Both edges of the gap belong to the majority spin. The least direct gap within one spin lies at the zone-boundary point k = (0, 0.5, 0). Here k is in the reciprocal axes of the conventional cell."]}, "run_times": {"relaxation_and_ground_state": ["r²SCAN+U single point (8 atoms, 81 k-points, spin-polarised): 13 s on 4 vCPUs (Intel Xeon).", "r²SCAN+U search for the lowest filling of the orbitals, 3 runs (8 atoms, 3×3×3 k-mesh, spin-polarised, light settings): 13 s to 4.0 min each on 4 vCPUs, summing to 5.5 min.", "r²SCAN+U single point, 21 runs: from 7 s (8 atoms, 48 k-points, light settings) to 29 s (16 atoms, 4×4×4 k-mesh, spin-polarised, light settings) on 4 vCPUs, summing to 4.8 min.", "r²SCAN+U single point, 2 runs (16 atoms, 64 k-points, spin-polarised, light settings): 11 to 12 s each on 16 vCPUs (AMD EPYC).", "r²SCAN+U relaxation, 8 runs (spin-polarised): from 9 s (8 atoms, 90 k-points, 2 steps) to 65 s (16 atoms, 36 k-points, 19 steps) on 16 vCPUs, summing to 3.6 min.", "r²SCAN+U single point with band energies, 2 runs (8 atoms, 320 k-points, spin-polarised): 11 s (bands at 28 k-points) and 31 s (bands at 222 k-points) on 16 vCPUs.", "r²SCAN+U single point with band energies (8 atoms, 48 k-points, bands at 14 k-points, spin-polarised): 28 s on 4 vCPUs (Intel Xeon).", "r²SCAN+U+SOC single point with band energies (8 atoms, 48 k-points, bands at 14 k-points): 9 s on 16 vCPUs (AMD EPYC).", "Together these used 2.0 vCPU-hours."]}}